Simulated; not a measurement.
{"formula": "InGaP2", "space_group": "I-42d", "property": "point defect", "of": {"defect": "interstitial H"}, "method": {"name": "HSE06 supercell at one k-point, with the atoms held where r²SCAN left them after a search in PBEsol, and corrected for its size", "program": "VASP 6.6.1, with our DFT code for the band gap and the permittivities, and pydefect 0.10.1 for the correction", "known_error": "Hydrogen's levels were 0.09 eV from measured ones on average in eight semiconductors."}, "notes": ["Charges from +1 to −1 were calculated, in a supercell of 48 atoms whose images lie 10.6 Å apart. There, at one mean-value k-point, away from Γ, VASP relaxed ten defect structures with PBEsol, and then, with r²SCAN, the best at each charge that the defect held. A relaxation stops, often at its first step in the second functional, once it is predicted to gain under 4 meV more in the first or 8 meV in the second, and that gain is counted. One that runs out of steps may have up to 50 meV left. The size correction (after Kumagai and Oba) uses a static permittivity of 12.1 to 12.2 by axis.", "Only its likeliest places were calculated, so a lower one may have been missed. Only the nearest neighbours are listed, so longer bonds may be left out.", "The remaining notes are on the crystal's structure and ground state.", "The gap in r²SCAN is typically 20 to 30% too narrow, by our tests."], "caution": "The crystal's structure or ground state is in some doubt; see the notes after the results.", "values": {"host_band_gap_eV": 1.97, "stable_charges": [1, -1], "transition_levels": [{"charges": "+1/-1", "above_valence_band_eV": 1.37, "below_conduction_band_eV": 0.6}]}, "structure": {"cell": {"a": 5.69, "c": 11.279}, "sites": [["In", "4a", 0, 0, 0], ["Ga", "4b", 0, 0, 0.5], ["P", "8d", 0.2771, 0.25, 0.125]], "relaxed_in": "r²SCAN", "starting_structure": "a calculated one from the Alexandria database"}, "ground_state": {"method": "r²SCAN", "program": "our DFT code", "energy_above_hull_meV_per_atom": 12, "magnetic_order": "none"}, "notes_on_the_results": {"notes": ["VASP then ran HSE06 on four of the defect's structures and on the perfect cell, with the atoms held. Those are the states that were stable in r²SCAN or might become so, and the hybrid hasn't tested any other charge. The valence-band top is the perfect cell's highest level, moved by r²SCAN's step from its k-point to the true top, and the gap of 2.0 eV is HSE06's by our DFT code.", "As the Fermi level rises through the gap, the defect's charge goes from +1 to −1. (+1/−1) lies 1.37 eV above the valence-band top and 0.60 eV below the conduction-band bottom. It takes more than one electron at once (negative U), and there the charge 0 lies 0.50 eV higher.", "Counting from the valence-band top, the study from r²SCAN's energies, in the same gap, has (+1/−1) at 1.29 eV.", "At a charge of +1, it has 1 P at 1.41 Å. At a charge of −1, it has 1 Ga at 1.82 Å and 2 In at 2.32 Å.", "The remaining notes are on the crystal's structure and ground state.", "Learned potentials relaxed some other structures of this formula and put them higher, and DFT didn't calculate them, so one may still be lower."]}, "run_times": {"this_property": ["Our DFT code, r²SCAN single point (8 atoms, 75 k-points): 7 s on 4 vCPUs (AMD EPYC).", "Our DFT code, HSE06 single point with band energies (8 atoms, 75 k-points, bands at 3 k-points): 41 s on 16 vCPUs (Intel Xeon).", "Our DFT code, r²SCAN single point with band energies (8 atoms, 5×5×5 k-mesh, bands at 4 k-points): 5 s on 4 vCPUs (AMD EPYC).", "Our DFT code, r²SCAN DFPT Γ-point phonons, permittivity and Born charges with their ground state (8 atoms, 75 k-points, 8×8×8 k-mesh for the density and further k-points of its own for the field's response): 34 s on 16 vCPUs (AMD EPYC).", "pydefect, finite-size charge corrections, 16 runs: 2 to 3 s each on 4 vCPUs, summing to 34 s.", "Its runs, timed or not, include those on the perfect crystal, and the semilocal search for the defect's structures."]}}